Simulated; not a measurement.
{"formula": "Nb2AlC", "space_group": "P6_3/mmc", "property": "the optical frequencies, with the atoms that move in each", "method": {"name": "lattice dynamics at Γ, starting from the crystal as relaxed in rVV10", "program": "VASP 6.6.1", "run_in": "rVV10", "as_run": ["VASP calculated the vibrations at Γ from displacements in rVV10, for the relaxed crystal."], "in_general": "The harmonic frequencies at the zone centre of the primitive cell are calculated in the ground state's own method and magnetic order, for a metal or an insulator. They leave out the longitudinal shift, anharmonicity and the rest of the zone, so they can't show that a crystal is stable. Against 15 or more crystals' measurements, r²SCAN's and HSE06's highest frequency was typically 2 or 3% off, more if soft. Our DFT code gives the force constants, or VASP the forces on displaced atoms, from which our own scripts take them. The scripts impose the crystal's symmetry and the acoustic sum rule, and find the modes."}, "notes": ["VASP calculated the vibrations at Γ from displacements in rVV10, for the relaxed crystal."], "values": {"lowest_optical_vibration_at_Γ_in_cm⁻¹": 84, "highest_vibration_at_Γ_without_the_longitudinal_shift_in_cm⁻¹": 612}, "structure": {"cell": {"a": 3.132, "c": 13.992}, "sites": [["Nb", "4f", "1/3", "2/3", 0.5901], ["Al", "2c", "1/3", "2/3", 0.25], ["C", "2a", 0, 0, 0]], "relaxed_in": "rVV10", "starting_structure": "a calculated one from the Materials Project"}, "notes_on_the_results": {"notes": ["Optical vibrations at Γ in cm⁻¹, each with the element that has the largest share of its kinetic energy: 84 (×2, 94% Nb), 123 (94% Nb), 140 (×2, 57% Nb), 170 (×2, 100% Nb), 182 (×2, 88% Al), 192 (×2, 57% Al), 209 (81% Nb), 248 (100% Nb), 340 (81% Al), 351 (88% Al), 591 (94% C), 593 (94% C), 612 (×2, 94% C), 612 (×2, 94% C).", "Each element's frequency in cm⁻¹, if one of its atoms moved in every primitive cell, all in step, with the other atoms held, as a root mean square over sites and directions: Nb 183, Al 234 and C 588. That leaves out the forces between an atom and its own copies, the nearest 3.1 Å away, so an atom that moved alone could be far faster. The root mean square of all the frequencies at Γ, with the three acoustic ones as zero, is 342 cm⁻¹."]}, "run_times": {"this_calculation": ["VASP, rVV10 forces in one displaced cell for Γ phonons, 5 runs (8 atoms, 1,024 k-points): 2.9 to 7.7 min each on 16 vCPUs (AMD EPYC), summing to 27 min."]}}